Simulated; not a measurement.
{"material": "amorphous SiO₂/largely crystalline HfO₂ with an oxide layer of 75% Sn and 25% Ti", "family": "dipole layers between amorphous silica and largely crystalline hafnia", "design": {"dopant": "Ti", "codopant": "Sn", "share": 75}, "added_cations_1e14_per_cm2": {"Sn": 5.44, "Ti": 1.81}, "method": "Learned potentials made this structure. NEP89 quenched the two films, and PET-MAD relaxed them, and then, with every mass set to 25 u, melted the middle of the stack at 5000 K, held it at 3200 K for 4.5 ps, cooled it to 1400 K in 9 ps and then to 100 K, and relaxed it. r²SCAN at 500 eV (PAW, Γ point, dipole correction) then relaxed it for up to 12 steps, towards 0.12 eV/Å. Atoms tagged 0 stayed where the potentials put them, and those tagged 2 moved as one body. The undoped stacks' and crystalline oxides' values were calculated beforehand in the DFT code, with the same PAW files. A threshold shift is the vacuum step of a blank, which is the same stack with a layer of HfO₂, less this stack's.", "check_against_measurements": "This method missed its check: for six elements, differences between mean shifts were 0.32 V off, where 0.25 was allowed and predicting no change gives 0.44. That supports a large change's direction, and not its size. The other quantities are unchecked. No measured shift was compared for Sn. Measured with Ti alone, in other stacks: about +0.25 V for 1 nm of its oxide (Maeng et al., Applied Physics Letters 96, 082905, 2010).", "limits": "There is no silicon channel, gate metal or fixed charge, and the layer was put at the interface by hand. The potentials have no explicit long-range electrostatics. PET-MAD's energies favour large dipoles more than r²SCAN's do, so it probably exaggerates differences between layers. The slab's free faces can set its gap. The melt's height is fixed by an assumed volume for each oxide, which the added thickness mostly repeats.", "note": "This is one small glass. Its step scatters from glass to glass by 0.6 to 1.2 V, depending on the layer, so only the mean of many is a prediction. A state's shares are as the DFT code divides it among the atoms, and another division would give other shares.", "zero_of_the_shifts": "The blank only adds HfO₂ to HfO₂, which should shift nothing, yet its vacuum step lies 0.26 ± 0.05 V from that of the stack with no layer, for an unknown cause. So the zero of these shifts is unsure by about that much, and those from the blank were mostly more negative than the measured ones. This layer's mean shift is negative from the blank and positive from the stack with no layer, so the calculation doesn't show which way it moves a threshold.", "threshold_shift_of_all_cells_V": {"mean": -0.177, "standard_error": 0.064, "cells": 120, "mean_from_the_stack_with_no_layer": 0.059}, "r2SCAN": {"vacuum_step_hafnia_less_silica_eV": -2.199, "slab_gap_eV": 3.366, "highest_filled_state_shares": {"O": 0.95, "Si": 0.01, "Hf": 0.03, "Ti": 0.0, "Sn": 0.01}, "lowest_empty_state_shares": {"O": 0.42, "Si": 0.02, "Hf": 0.06, "Ti": 0.3, "Sn": 0.21}, "threshold_shift_V": 0.847, "largest_force_left_eV_per_angstrom": 0.302, "dopants": {"Sn": {"effective_coordination_number": 4.82, "oxygen_bond_angstrom": 1.998, "share_of_its_oxygens_on_Si": 0.54, "share_of_its_oxygens_on_Hf": 0.38}, "Ti": {"effective_coordination_number": 4.48, "oxygen_bond_angstrom": 1.873, "share_of_its_oxygens_on_Si": 0.0, "share_of_its_oxygens_on_Hf": 0.62}}, "Si_O_Si_bridges": 40, "oxygens_on_one_Si": 16, "O_O_bonds": 0}, "structure_from_the_learned_potentials": {"cell_angstrom": [10.5, 10.5, 29.0], "elements": "O O O O Si O O Si O Si O Si O O O O O Si Si O O Si Si Si O Si O O O Si O O O Si Si O O O Si O Si O O Si O Si O O Si O O O O O Si O O O O O O Si O Si Si O O O Si O O Si O O Hf O O O O O Hf O Hf Hf O O O Hf Hf O Hf Hf O O Hf Hf O O O O O O O O O Hf O O Hf Hf O O O O O O O Hf O O O Hf Hf Hf O Hf Hf O O O Hf O O O Hf O O O Hf O Hf O Hf O O Ti Sn O O O Sn O Sn O O O O O O Sn O Sn Sn Ti O O O O", "tags": "111010101100111010101010011111110101000001110000000000011001110011110001112212122212112122222111111122121221212212112121112111222212211221112122111111111111111111111111", "positions_angstrom": [[3.599, 5.29, 11.984], [7.735, 8.369, 9.568], [9.899, 2.342, 12.137], [5.884, 2.443, 5.493], [10.292, 2.576, 13.699], [0.564, 1.267, 5.408], [4.485, 1.807, 11.859], [8.22, 1.629, 8.293], [8.814, 6.066, 9.366], [4.199, 5.162, 10.425], [4.979, 0.571, 7.259], [3.121, 4.092, 7.676], [6.641, 9.982, 11.245], [0.555, 9.11, 9.674], [5.654, 4.924, 13.524], [8.508, 2.124, 5.254], [9.183, 10.238, 10.892], [9.2, 8.319, 5.871], [1.438, 7.973, 8.981], [8.0, 7.351, 5.265], [5.612, 1.233, 9.606], [5.835, 0.018, 8.512], [7.986, 9.134, 10.972], [1.862, 1.843, 8.771], [3.276, 1.653, 5.625], [4.376, 7.742, 9.079], [8.525, 2.154, 9.793], [3.22, 4.919, 9.112], [10.235, 4.16, 10.249], [4.146, 5.407, 13.557], [10.33, 6.392, 11.656], [0.866, 6.481, 9.28], [7.012, 6.582, 7.542], [10.197, 5.789, 10.173], [3.934, 6.487, 6.163], [2.916, 8.143, 9.63], [9.583, 1.3, 7.49], [5.411, 6.386, 5.469], [4.66, 1.943, 6.443], [0.157, 7.94, 5.221], [6.974, 6.236, 5.94], [1.023, 10.19, 12.047], [3.134, 2.076, 9.702], [9.137, 3.156, 10.927], [1.915, 0.639, 7.679], [9.534, 1.0, 5.887], [1.792, 3.168, 7.808], [2.84, 7.321, 5.304], [8.152, 7.243, 8.502], [7.395, 0.229, 8.105], [2.162, 9.77, 5.418], [4.149, 7.168, 7.605], [7.429, 4.682, 5.622], [3.195, 5.057, 6.388], [1.643, 8.293, 5.801], [8.529, 2.178, 17.576], [4.963, 6.577, 10.072], [9.048, 9.944, 5.62], [7.467, 2.858, 7.535], [8.132, 8.102, 12.172], [5.109, 3.812, 10.352], [7.564, 3.435, 17.417], [4.41, 3.12, 7.532], [1.981, 0.748, 6.034], [4.594, 2.266, 10.323], [0.738, 1.267, 9.843], [5.292, 9.075, 8.939], [1.262, 3.192, 13.901], [7.337, 3.072, 5.927], [9.196, 7.953, 7.474], [1.437, 8.235, 7.398], [0.279, 10.39, 10.608], [2.727, 7.252, 17.262], [8.264, 7.008, 16.446], [2.279, 0.431, 23.351], [0.527, 6.829, 23.775], [6.124, 3.331, 18.213], [2.282, 9.677, 21.766], [7.455, 8.268, 20.156], [5.78, 9.685, 21.763], [9.278, 0.432, 23.349], [5.78, 7.158, 21.964], [9.321, 9.042, 19.557], [5.779, 0.434, 23.347], [2.338, 9.808, 18.153], [6.99, 3.897, 15.92], [5.779, 1.908, 21.957], [8.993, 1.749, 19.456], [7.53, 8.271, 22.247], [7.53, 4.389, 23.72], [5.779, 5.684, 23.352], [0.531, 3.017, 22.249], [4.03, 4.388, 23.723], [0.816, 8.466, 20.087], [5.472, 4.686, 19.671], [1.878, 0.046, 19.876], [3.884, 6.861, 14.243], [6.636, 8.689, 17.807], [0.427, 4.343, 16.585], [7.256, 5.631, 19.906], [0.529, 4.387, 23.72], [9.28, 7.153, 21.954], [3.657, 5.663, 19.621], [7.532, 6.831, 23.774], [4.016, 8.454, 20.058], [7.53, 3.021, 22.246], [2.279, 7.15, 21.96], [2.344, 1.771, 18.978], [4.028, 8.269, 22.25], [9.465, 5.1, 19.731], [7.53, 9.639, 23.722], [0.528, 9.636, 23.717], [7.866, 3.177, 20.178], [2.279, 1.9, 21.959], [7.749, 0.215, 19.624], [1.832, 9.09, 14.842], [4.027, 6.83, 23.779], [2.296, 3.928, 19.417], [9.28, 1.903, 21.959], [7.147, 0.036, 15.836], [4.755, 0.539, 18.75], [2.47, 7.255, 19.199], [4.029, 3.02, 22.248], [3.29, 8.179, 15.638], [8.098, 5.763, 14.071], [8.323, 9.032, 16.225], [2.279, 5.68, 23.352], [5.779, 4.436, 21.765], [4.029, 1.58, 23.775], [4.031, 9.638, 23.724], [9.399, 5.306, 15.731], [7.528, 1.582, 23.772], [9.277, 9.68, 21.764], [5.624, 5.736, 17.697], [5.903, 9.686, 19.505], [9.28, 4.43, 21.762], [0.529, 1.578, 23.778], [9.291, 7.001, 18.994], [7.302, 6.834, 18.266], [0.097, 6.406, 14.672], [9.279, 5.683, 23.346], [8.52, 4.742, 17.829], [0.53, 8.266, 22.246], [2.282, 4.429, 21.767], [10.149, 1.158, 14.485], [3.293, 0.794, 17.491], [0.456, 10.016, 13.903], [5.066, 10.245, 13.885], [1.037, 5.649, 19.45], [4.268, 9.844, 16.325], [4.958, 4.06, 16.538], [10.477, 0.403, 19.794], [5.975, 0.767, 12.497], [0.235, 3.268, 19.989], [9.409, 8.857, 14.438], [3.626, 4.389, 14.88], [4.078, 3.253, 20.2], [4.776, 2.032, 16.22], [9.204, 3.564, 14.433], [1.95, 3.448, 15.756], [3.115, 3.985, 17.472], [7.336, 3.942, 13.555], [9.362, 7.036, 13.229], [5.48, 0.494, 15.472], [7.922, 3.934, 11.656], [9.495, 9.517, 17.647], [2.18, 1.552, 16.26], [6.771, 2.016, 13.781]]}, "structure_after_r2SCAN": {"cell_angstrom": [10.5, 10.5, 29.0], "elements": "O O O O Si O O Si O Si O Si O O O O O Si Si O O Si Si Si O Si O O O Si O O O Si Si O O O Si O Si O O Si O Si O O Si O O O O O Si O O O O O O Si O Si Si O O O Si O O Si O O Hf O O O O O Hf O Hf Hf O O O Hf Hf O Hf Hf O O Hf Hf O O O O O O O O O Hf O O Hf Hf O O O O O O O Hf O O O Hf Hf Hf O Hf Hf O O O Hf O O O Hf O O O Hf O Hf O Hf O O Ti Sn O O O Sn O Sn O O O O O O Sn O Sn Sn Ti O O O O", "tags": "111010101100111010101010011111110101000001110000000000011001110011110001112212122212112122222111111122121221212212112121112111222212211221112122111111111111111111111111", "positions_angstrom": [[3.755, 5.186, 11.949], [7.725, 8.366, 9.542], [10.02, 2.278, 11.98], [5.884, 2.443, 5.493], [10.477, 2.397, 13.52], [0.564, 1.267, 5.408], [4.537, 1.956, 11.865], [8.22, 1.629, 8.293], [8.862, 6.072, 9.349], [4.285, 5.147, 10.37], [4.979, 0.571, 7.259], [3.121, 4.092, 7.676], [6.682, 9.798, 11.288], [0.516, 9.019, 9.664], [5.891, 4.873, 13.451], [8.508, 2.124, 5.254], [9.214, 10.204, 10.911], [9.2, 8.319, 5.871], [1.454, 7.932, 8.959], [8.0, 7.351, 5.265], [5.61, 1.175, 9.686], [5.835, 0.018, 8.512], [8.065, 9.044, 10.968], [1.862, 1.843, 8.771], [3.276, 1.653, 5.625], [4.382, 7.745, 9.075], [8.502, 2.092, 9.801], [3.242, 4.906, 9.115], [10.316, 4.057, 10.005], [4.352, 5.241, 13.495], [10.573, 6.188, 11.525], [0.928, 6.411, 9.129], [7.012, 6.582, 7.542], [10.286, 5.692, 10.021], [3.934, 6.487, 6.163], [2.918, 8.129, 9.636], [9.583, 1.3, 7.49], [5.411, 6.386, 5.469], [4.66, 1.943, 6.443], [0.157, 7.94, 5.221], [6.974, 6.236, 5.94], [1.14, 10.13, 11.952], [3.14, 2.07, 9.7], [9.249, 3.121, 10.81], [1.915, 0.639, 7.679], [9.534, 1.0, 5.887], [1.792, 3.168, 7.808], [2.84, 7.321, 5.304], [8.152, 7.243, 8.502], [7.395, 0.229, 8.105], [2.162, 9.77, 5.418], [4.149, 7.168, 7.605], [7.429, 4.682, 5.622], [3.195, 5.057, 6.388], [1.643, 8.293, 5.801], [8.89, 1.671, 17.212], [5.0, 6.585, 10.047], [9.048, 9.944, 5.62], [7.467, 2.858, 7.535], [8.343, 7.921, 12.06], [5.21, 3.813, 10.21], [7.906, 2.923, 17.061], [4.41, 3.12, 7.532], [1.981, 0.748, 6.034], [4.599, 2.309, 10.297], [0.744, 1.217, 9.81], [5.285, 9.081, 8.932], [1.482, 2.95, 13.653], [7.337, 3.072, 5.927], [9.196, 7.953, 7.474], [1.437, 8.235, 7.398], [0.301, 10.332, 10.571], [2.859, 6.636, 17.112], [8.6, 6.659, 16.295], [2.65, -0.238, 23.008], [0.897, 6.161, 23.433], [6.488, 2.772, 17.899], [2.653, 9.009, 21.424], [7.799, 7.704, 19.805], [6.151, 9.016, 21.421], [9.649, -0.236, 23.006], [6.15, 6.489, 21.622], [9.75, 8.473, 19.26], [6.15, -0.234, 23.005], [2.56, 9.297, 17.504], [7.189, 3.438, 15.632], [6.15, 1.239, 21.615], [9.478, 1.128, 19.052], [7.901, 7.603, 21.904], [7.901, 3.721, 23.378], [6.15, 5.016, 23.009], [0.902, 2.349, 21.906], [4.401, 3.72, 23.381], [1.216, 7.825, 19.733], [5.846, 4.049, 19.381], [2.476, -0.705, 19.408], [4.009, 6.605, 14.293], [6.895, 8.247, 17.535], [0.789, 4.036, 16.387], [7.626, 5.044, 19.636], [0.9, 3.719, 23.378], [9.651, 6.484, 21.612], [4.026, 4.976, 19.392], [7.903, 6.163, 23.431], [4.218, 7.835, 19.746], [7.901, 2.353, 21.904], [2.65, 6.482, 21.618], [2.574, 1.188, 18.563], [4.399, 7.601, 21.908], [9.757, 4.475, 19.418], [7.9, 8.971, 23.379], [0.899, 8.968, 23.375], [8.31, 2.545, 19.808], [2.65, 1.232, 21.617], [8.075, -0.282, 19.368], [2.062, 8.867, 14.624], [4.398, 6.162, 23.436], [2.631, 3.252, 19.153], [9.651, 1.235, 21.617], [7.386, -0.377, 15.385], [4.679, -0.194, 18.781], [2.764, 6.493, 19.022], [4.4, 2.352, 21.906], [3.311, 7.891, 15.677], [8.388, 5.617, 13.977], [8.506, 8.669, 16.022], [2.65, 5.012, 23.01], [6.15, 3.767, 21.423], [4.4, 0.912, 23.432], [4.402, 8.97, 23.382], [9.811, 5.089, 15.54], [7.899, 0.913, 23.43], [9.648, 9.012, 21.421], [5.941, 5.224, 17.493], [6.266, 9.239, 19.243], [9.651, 3.761, 21.42], [0.9, 0.91, 23.436], [9.65, 6.425, 18.706], [7.612, 6.356, 18.052], [0.453, 6.198, 14.462], [9.65, 5.015, 23.004], [8.822, 4.238, 17.49], [0.901, 7.598, 21.904], [2.652, 3.761, 21.425], [10.3, 0.992, 14.316], [3.493, 0.45, 17.07], [0.674, 9.866, 13.815], [5.059, 10.248, 13.587], [1.343, 4.96, 19.251], [4.596, 9.416, 16.096], [5.24, 3.624, 16.303], [10.993, -0.244, 19.5], [6.035, 0.795, 12.25], [0.572, 2.595, 19.66], [9.681, 8.613, 14.304], [3.915, 4.038, 14.695], [4.45, 2.57, 19.859], [4.998, 1.557, 16.083], [9.456, 3.407, 14.304], [2.225, 3.109, 15.475], [3.414, 3.441, 17.222], [7.563, 3.855, 13.425], [9.632, 6.868, 13.074], [5.683, 0.072, 15.191], [8.143, 4.028, 11.545], [9.712, 9.173, 17.42], [2.385, 1.157, 15.834], [7.1, 1.908, 13.424]]}, "run_times": ["melt and quench of 2 cells with the learned potential PET-MAD, 64 runs (168 atoms): 2,033 to 5,583 s each on 4 vCPUs (AMD EPYC, Intel Xeon).", "r²SCAN relaxation, 127 runs (168 atoms): 109 to 1,089 s each on 16 vCPUs (AMD EPYC, Intel Xeon).", "HSE06 single point, 3 runs (168 atoms): 490 to 1,494 s each on 16 vCPUs (AMD EPYC, Intel Xeon)."]}